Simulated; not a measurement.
{"formula": "Ca2MnPd3Ge4", "space_group": "P-4m2", "property": "Bader charges", "method": {"name": "r²SCAN, with Bader's analysis of the density", "program": "our DFT code", "known_error": "In our tests on over 100 crystals, our DFT code's and VASP's mean charges of an element differed by 0.01 e in the median, and by about 0.3 e at most, in perchlorates, where our DFT code's match a calculation with all the electrons."}, "notes": ["Sites are numbered by element in the order of the structure's list, and are given only where an element's atoms differ by 0.05 e or more.", "A Bader charge is not an oxidation state: in a salt it's usually smaller, and in an alloy it also counts how the atoms share the space.", "Our own script averages the atoms' charges, and gives any maximum of the density on a bond between two like atoms of a non-metal or metalloid to those atoms.", "Electrons between the atoms, as in an electride, count as an atom's unless the density has a maximum there.", "The remaining notes are on the crystal's structure and ground state.", "r²SCAN can give a metal moments that are too large, or that the real one lacks, and can choose the wrong order."], "caution": "The crystal's structure or ground state is in some doubt; see the notes after the results.", "structure": {"cell": {"a": 4.214, "c": 10.614}, "sites": [["Ca", "2g", 0, 0.5, 0.2509], ["Mn", "1a", 0, 0, 0], ["Pd", "1b", 0.5, 0.5, 0], ["Pd", "2g", 0, 0.5, 0.6309], ["Ge", "1c", 0.5, 0.5, 0.5], ["Ge", "1d", 0, 0, 0.5], ["Ge", "2g", 0, 0.5, 0.8661]], "relaxed_in": "r²SCAN", "starting_structure": "a calculated one from the Alexandria database"}, "values": {"mean_charges_e": {"Ca": 1.43, "Mn": 0.58, "Pd": -0.83, "Ge": -0.24}, "charges_of_unlike_sites_e": {"Pd1": -0.75, "Pd2": -0.87, "Ge1": 0.08, "Ge2": 0.08, "Ge3": -0.56}, "mean_basin_volumes_Å3": {"Ca": 14.0, "Mn": 14.4, "Pd": 22.0, "Ge": 20.1}}, "ground_state": {"method": "r²SCAN", "program": "our DFT code", "energy_above_hull_meV_per_atom": 53, "magnetic_order": "ferromagnetic", "kind_of_order_is_decided_in_this_method": false}, "notes_on_the_results": {"notes": ["The remaining notes are on the crystal's structure and ground state.", "The magnetic order is undecided, since the lowest states are too close to rank with confidence."]}, "run_times": {"this_property": ["Our DFT code, r²SCAN single point with Bader charges (10 atoms, 576 k-points, spin-polarised): 46 s on 16 vCPUs (AMD EPYC)."]}}